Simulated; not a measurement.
{"formula": "PbVO3Cl", "space_group": "Pnma", "property": "relaxed structure and ground state", "method": {"name": "revPBE", "program": "dft", "in_general": "The crystal is relaxed with density functional theory in a plane-wave PAW code, using revPBE, a GGA functional, with spin. DFT starts from a learned potential's guess (PET-MAD or PET-OMat) where that lies near the starting structure, and from the starting structure too where the guess goes far. A few collinear magnetic orders are tried wherever a moment survives, and the relaxation keeps the starting symmetry unless such an order lowers it. All this is at 0 K, for perfectly ordered crystals, without zero-point energy, spin–orbit coupling, a Hubbard U or long-range dispersion forces.", "caveats": ["Spin–orbit coupling, which is left out, may narrow this gap. In our tests on 186 insulators with lead, pooled over methods from PBE and r²SCAN to hybrids and G₀W₀, it took 0.3 eV off the gap in the median, and up to 1.4."]}, "caution": "Some of these results are doubtful; see the notes after them.", "values": {"volume_Å3_per_atom": 22.8, "density_g_per_cm3": 4.15, "formation_energy_eV_per_atom": -1.801, "band_gap_eV": 2.42, "least_direct_gap_eV": 2.46, "magnetic_order": "none"}, "structure": {"cell": {"a": 12.235, "b": 5.35, "c": 8.358}, "sites": [["Pb", "4c", 0.1101, 0.25, 0.1491], ["V", "4c", 0.0293, 0.25, 0.5569], ["O", "4c", 0.1356, 0.25, 0.6693], ["O", "8d", 0.0573, 0.011, 0.3806], ["Cl", "4c", 0.3999, 0.25, 0.4631]], "relaxed_in": "revPBE", "starting_structure": "a measured one from the Crystallography Open Database", "before_relaxation": {"space_group": "Pnma", "cell": {"a": 10.022, "b": 5.287, "c": 7.171}, "sites": [["Pb", "4c", 0.1701, 0.25, 0.1154], ["V", "4c", 0.0274, 0.25, 0.5681], ["O", "4c", 0.1401, 0.25, 0.7284], ["O", "8d", 0.0892, 0.0084, 0.3867], ["Cl", "4c", 0.3951, 0.25, 0.447]]}}, "measured": ["Measured at 153 K: a = 10.022 Å, b = 5.287 Å and c = 7.171 Å (Sahin and Emirdag-Eanes, Zeitschrift für Kristallographie - New Crystal Structures 222, 159, 2007; COD 8102966). The relaxed volume is 44.0% larger. In the measured cell, the relaxed fractional coordinates put the farthest atom 0.65 Å from its measured place. One Pb atom's 3 nearest Cl in the measured crystal lie at a mean of 2.92 Å, and in the relaxed one the same atoms lie at a mean of 2.98 Å. Either the calculation or the measurement may be at fault, since published coordinates are often much less sure than the cell."], "notes_on_the_results": {"notes": ["Relaxed PbVO₃Cl: space group Pnma, 24 atoms in the primitive cell, 22.80 Å³ per atom, 4.15 g/cm³", "Neighbours: Pb has 2 O at 2.41 Å (64° apart) and 3 Cl (1 at 2.74 and 2 at 3.10 Å). V has 5 O (1 at 1.60, 2 at 1.83 and 2 at 1.98 Å) [VO₅ square pyramid]. O1 has 1 V at 1.60 Å. O2 has 2 V at 1.83 and 1.98 Å (100° apart) and 1 Pb at 2.41 Å. Cl has 3 Pb (1 at 2.74 and 2 at 3.10 Å). The shortest V–V distance is 2.93 Å and Pb–V 3.55 Å.", "The strongest bonds, judged by their lengths, form layers, and the shortest contact between those is O–Cl at 3.67 Å.", "DFT ends in this structure both from the starting structure and from a learned potential's guess.", "Formation energy: −1.801 eV per atom, from fcc Pb (space group Fm-3m), bcc V (space group Im-3m), O₂ molecules and Cl₂ molecules.", "Magnetism: no moments survive from a start with parallel spins.", "Band gap (revPBE): 2.42 eV, indirect, from a point near k = (0.05, 0.4, 0.42) to the zone-boundary point k = (0.5, 0, 0.5). The least direct gap is 2.46 eV, at a point near k = (0, 0.06, 0). Spin–orbit coupling, which is left out, may narrow this gap. In our tests on 186 insulators with lead, pooled over methods from PBE and r²SCAN to hybrids and G₀W₀, it took 0.3 eV off the gap in the median, and up to 1.4. Here k is in the reciprocal axes of the conventional cell."], "on_the_method": {"caveats": ["Its layers, chains or molecules are all but unbound in this functional, so its volume probably depends on where the relaxation stopped."]}}, "run_times": {"this_calculation": ["The learned potential PET-OMat, first guess at the structure, which DFT may not use (24 atoms): 11 s on 4 vCPUs (AMD EPYC).", "revPBE single point, 2 runs (24 atoms, 36 k-points, spin-polarised): 42 to 43 s each on 4 vCPUs (Intel Xeon).", "revPBE relaxation, 2 runs (24 atoms): 14 s (105 k-points, 2 steps) and 25 s (36 k-points, 13 steps) on 16 vCPUs (AMD EPYC).", "revPBE relaxation, 3 runs (24 atoms): from 12 s (12 k-points, 2 steps) to 35 s (16 k-points, 10 steps) on 4 vCPUs (AMD EPYC), summing to 64 s.", "revPBE single point with band energies, 2 runs (24 atoms, 24 k-points): 6 s (bands at 32 k-points) and 12 s (bands at 60 k-points) on 16 vCPUs (AMD EPYC).", "revPBE single point with band energies (24 atoms, 24 k-points, bands at 22 k-points): 16 s on 4 vCPUs (AMD EPYC).", "Together these used 27 vCPU-minutes."]}}